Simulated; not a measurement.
{"formula": "La2NiScSe5", "space_group": "Cmc2_1", "property": "relaxed structure and formation energy", "method": {"name": "r²SCAN", "program": "dft", "known_error": "On magnetic metals in our tests, it missed measured formation enthalpies by 0.08 eV per atom and volumes by 2% on average. Its competing phases and elements may have used any of our builds. Put on one zero, their energies agreed within 0.13 meV per atom in nine of ten, but about one magnetic run in fifty ended in another state."}, "notes": ["A learned potential took the relaxation's first steps, and DFT finished it. No distortion of lower symmetry was looked for, except any that an order of spins or orbitals brings, so the crystal may be unstable against one.", "The hull is built from a list of measured and predicted phases of these elements, in the same method. Most of those were relaxed by a learned potential and then loosely by DFT, which in a few left the potential's cell as it was.", "In our tests the cohesive energies of 22 transition metals missed by 0.4 eV per atom on average, and a compound carries its elements' errors in proportion.", "A label such as La1 counts that element's sites, in the structure's order.", "Our list of phases has no other structure of this formula, so none was compared.", "r²SCAN can give a metal moments that are too large, or that the real one lacks, and can choose the wrong order."], "caution": "Some of these results are doubtful; see the notes after them.", "values": {"formation_energy_eV_per_atom": -1.859, "energy_above_hull_meV_per_atom": 46, "cohesive_energy_eV_per_atom": 5.1, "band_gap_eV": 0.0, "states_at_fermi_level_per_eV_per_atom": 0.1, "unenhanced_sommerfeld_coefficient_mJ_per_K2_per_mol_of_atoms": 0.24, "density_g_per_cm3": 6.05, "volume_Å3_per_atom": 23.68, "magnetic_order": "antiferromagnetic", "kind_of_order_is_decided_in_this_method": true, "net_moment_μB_per_formula_unit": 0.0, "dimensions_of_bonding": 3, "is_polar": true, "nearest_neighbours_Å": {"Ni–Se": 2.37, "Sc–Se": 2.67, "La–Se": 3.02}, "neighbours": {"La1 and La2": "8 Se at 3.02 to 3.30 Å", "Ni": "4 Se (1 at 2.37, 2 at 2.38 and 1 at 2.42 Å) and 2 Sc at 3.00 Å [NiSe₄, with angles of 95, 104, 115 and 118°]", "Sc": "6 Se at 2.67 to 2.79 Å and 2 Ni at 3.00 Å [ScSe₆ octahedron, angles 84 to 97°]", "Se1": "2 Ni at 2.38 Å (118° apart), 1 Sc at 2.67 Å and 2 La at 3.27 and 3.30 Å", "Se2": "1 Ni at 2.42 Å, 2 Sc at 2.77 Å and 3 La (2 at 3.15 and 1 at 3.24 Å)", "Se3": "2 Sc at 2.79 Å (94° apart) and 3 La (1 at 3.17 and 2 at 3.18 Å)", "Se4": "1 Sc at 2.76 Å and 4 La at 3.06 Å", "Se5": "1 Ni at 2.37 Å and 4 La at 3.02 Å"}, "shortest_distances_of_other_pairs_Å": {"La–Ni": 3.72}, "lowest_mixture_of_other_formulas": [{"formula": "La3ScSe6", "space_group": "Pnnm", "share_of_atoms": 0.556, "formation_energy_eV_per_atom": -2.268, "structure_is_by_analogy": true}, {"formula": "LaScSe3", "space_group": "Pnma", "share_of_atoms": 0.278, "formation_energy_eV_per_atom": -2.178, "structure_is_from": "our own calculations"}, {"formula": "Ni3Se2", "space_group": "R32", "share_of_atoms": 0.139, "formation_energy_eV_per_atom": -0.289, "structure_is_from": "the Materials Project"}, {"formula": "Ni", "share_of_atoms": 0.028}], "energy_above_that_mixture_meV_per_atom": 46}, "structure": {"cell": {"a": 4.086, "b": 17.14, "c": 12.172}, "sites": [["La", "4a", 0, 0.1164, 0], ["La", "4a", 0, 0.1228, 0.3577], ["Ni", "4a", 0, 0.4358, 0.099], ["Sc", "4a", 0, 0.1792, 0.6775], ["Se", "4a", 0, 0.0238, 0.6823], ["Se", "4a", 0, 0.3044, 0.0256], ["Se", "4a", 0, 0.3066, 0.3323], ["Se", "4a", 0, 0.3404, 0.6774], ["Se", "4a", 0, 0.4978, 0.9246]], "relaxed_in": "r²SCAN", "before_relaxation": {"source": "a calculated one from the Alexandria database", "space_group": "Cmc2_1", "cell": {"a": 3.997, "b": 17.305, "c": 12.278}, "sites": [["La", "4a", 0, 0.1142, 0], ["La", "4a", 0, 0.1248, 0.3571], ["Ni", "4a", 0, 0.4384, 0.0849], ["Sc", "4a", 0, 0.1774, 0.6792], ["Se", "4a", 0, 0.0231, 0.6758], ["Se", "4a", 0, 0.3057, 0.0253], ["Se", "4a", 0, 0.3068, 0.3352], ["Se", "4a", 0, 0.3386, 0.6762], ["Se", "4a", 0, 0.4985, 0.9119]]}}, "notes_on_the_results": {"notes": ["The states at the Fermi level are averaged over about 0.1 eV. Its bands overlap so little that this average may be what gives it most of them, so they and the Sommerfeld coefficient are only rough.", "Through its 8 Se, La1 shares faces with 3 La, edges with 3 La, 2 Ni and 3 Sc, and corners with 4 La, 1 Ni and 3 Sc. Through its 8 Se, La2 shares faces with 3 La, edges with 3 La, 2 Ni and 3 Sc, and corners with 4 La, 2 Ni and 3 Sc. Through its 4 Se, Ni shares edges with 4 La and 2 Sc, and corners with 3 La and 2 Ni (Ni–Se–Ni 118°). Through its 6 Se, Sc shares edges with 6 La, 2 Ni and 2 Sc, and corners with 6 La.", "The formation energy is relative to double hcp La, ferromagnetic fcc Ni, hcp Sc (ferromagnetic in r²SCAN, unlike the real metal; the moments lower that metal by about 40 meV per Sc atom) and trigonal Se.", "It has no gap, as the valence and conduction bands overlap, by at least 0.16 eV.", "Its bands, in r²SCAN, touch or overlap only slightly, and that functional can close a real gap."]}, "run_times": {"relaxation_and_ground_state": ["The learned potential PET-OMat, first guess at the structure, which DFT may not use (18 atoms): 10 s on 4 vCPUs (AMD EPYC).", "r²SCAN single point, 2 runs (18 atoms): 44 s (80 k-points, light settings) and 62 s (24 k-points, spin-polarised) on 4 vCPUs (Intel Xeon).", "r²SCAN single point, 11 runs (spin-polarised): from 17 s (18 atoms, 80 k-points, light settings) to 5.1 min (36 atoms, 96 k-points) on 16 vCPUs, summing to 14 min.", "r²SCAN relaxation, 2 runs (spin-polarised): 86 s (18 atoms, 120 k-points, 8 steps) and 5.5 min (36 atoms, 48 k-points, 6 steps) on 16 vCPUs.", "r²SCAN single point with band energies, 3 runs (36 atoms, 96 k-points, spin-polarised): from 2.1 min (bands at 21 k-points) to 4.4 min (bands at 108 k-points) on 16 vCPUs, summing to 9.6 min.", "Together these used 8.3 vCPU-hours."]}}